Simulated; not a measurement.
{"formula": "BaAuSn2", "space_group": "C2/c", "property": "plasma frequency and Fermi velocity", "method": {"name": "r²SCAN", "program": "The DFT code and BoltzTraP2 26.3.1", "known_error": "In our tests on 28 metals, its plasma frequencies missed the measured ones by 13% in the median and were mostly too high, most of all in the magnets Fe and FeSn, at 1.7 and 2.6 times the measured."}, "notes": ["BoltzTraP2 interpolated the bands from 1788 irreducible k-points. The sums over the Fermi surface are at 300 K, without spin–orbit coupling. The plasma frequency is Drude's, unscreened. All electrons are taken to have one mean free path λ, which isn't calculated. Correlations that make electrons heavier are left out."], "structure": {"cell": {"a": 6.712, "b": 11.867, "c": 6.494, "beta": 114.47}, "sites": [["Ba", "4e", 0, 0.1159, 0.25], ["Au", "4e", 0, 0.7868, 0.25], ["Sn", "8f", 0.0923, 0.3851, 0.0748]], "relaxed_in": "r²SCAN", "starting_structure": "a calculated one from the Alexandria database"}, "values": {"plasma_frequency_eV": 3.27, "rms_fermi_velocity_1e5_m_per_s": 5.8, "resistivity_times_mean_free_path_1e-16_ohm_m2": 28.0, "lowest_plasma_frequency_eV": 2.71, "highest_plasma_frequency_eV": 4.08, "resistivity_times_mean_free_path_along_best_axis_1e-16_ohm_m2": 18.4, "resistivity_times_mean_free_path_along_worst_axis_1e-16_ohm_m2": 38.0}, "ground_state": {"method": "r²SCAN", "program": "dft", "energy_above_hull_meV_per_atom": 49, "magnetic_order": "none"}, "notes_on_the_results": {"notes": ["The plasma frequency is 4.08 eV at 19° from a, 2.86 at 19° from the normal to the ab plane and 2.71 along b, with a root mean square of 3.27. On their own k-mesh, these sums have 0.36 states per eV and atom at the Fermi level.", "The resistivity times λ is 18.4 × 10⁻¹⁶ Ω m² at 19° from a, 37.5 along b and 38.0 at 19° from the normal to the ab plane, with a harmonic mean of 28.0.", "The remaining notes are on the crystal's structure and ground state.", "The crystal lies 49 meV per atom above another structure of this formula, one built by analogy with a form of BaCuSn₂, in space group Cmcm."]}, "run_times": {"this_property": ["r²SCAN single point with band energies, 7 runs (8 atoms, 192 k-points): from 11 s (bands at 282 k-points) to 47 s (bands at 1,788 k-points) on 16 vCPUs, summing to 3.1 min.", "BoltzTraP2, band interpolation and Boltzmann transport, 4 runs (8 atoms, 3 bands): from 4 s (100 irreducible k-points) to 21 s (1,788 irreducible k-points) on 4 vCPUs (AMD EPYC), summing to 37 s.", "Together these used 52 vCPU-minutes."]}}